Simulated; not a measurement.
{"formula": "KNbF6", "space_group": "P4_2/mcm", "property": "Seebeck coefficient against doping and temperature", "of": {"carriers": "holes"}, "method": {"name": "Boltzmann equation at a constant relaxation time, on r²SCAN's bands with spin–orbit coupling", "program": "The DFT code and BoltzTraP2 26.3.1", "known_error": "In our only tests with gaps over 1 eV in r²SCAN, on three oxides and TiCoSb, whose gaps reach 2.2 eV, it fell short of all 14 measured coefficients, typically by a third. Our checks add no k-points between the lines that a note describes, so a value can occasionally be off by several times what they show, above all where many bands cross near an edge, as in a supercell."}, "notes": ["Each mass is that of one parabolic band with as many holes and the same conductivity or Seebeck coefficient.", "The values without an axis are for grains of all orientations side by side.", "While one sign of carrier conducts, the coefficient depends on how the relaxation time changes with energy, and not on its length. The second set of values has scattering in proportion to the density of states, which in doped crystals missed measurements by more, nearly always falling short, and sometimes had the wrong sign.", "Doping only moves the Fermi level in the static crystal's bands, which is crude at 10²¹ per cm³. Phonon drag and polarons are left out, and whether the crystal can be so doped or so heated isn't calculated.", "The remaining notes are on the crystal's structure and ground state.", "The gap of a halide in r²SCAN is typically 25 to 35% too narrow, by our tests."], "caution": "Some of these results are doubtful; see the notes after them.", "values": {"net_doping_per_cm3": [1e+18, 1e+19, 1e+20, 1e+21], "seebeck_coefficient_microvolt_per_K": {"300 K": [788, 590, 393, 207], "600 K": [882, 684, 486, 290], "900 K": [937, 739, 540, 344]}, "seebeck_coefficient_with_scattering_by_density_of_states_microvolt_per_K": {"300 K": [701, 503, 305, 116], "600 K": [832, 634, 436, 245], "900 K": [958, 760, 562, 372]}, "seebeck_coefficient_by_axis_microvolt_per_K": {"a": {"300 K": [760, 562, 365, 179], "600 K": [855, 656, 458, 262], "900 K": [895, 696, 498, 300]}, "c": {"300 K": [null, null, null, null], "600 K": [null, null, null, null], "900 K": [null, null, null, null]}}, "conductivity_over_relaxation_time_1e18_per_ohm_m_s": {"300 K": [0.0021, 0.021, 0.21, 1.8], "600 K": [0.0011, 0.011, 0.11, 1.0], "900 K": [0.0008, 0.008, 0.08, 0.78]}, "conductivity_over_relaxation_time_by_axis_1e18_per_ohm_m_s": {"a": {"300 K": [0.0017, 0.017, 0.16, 1.3], "600 K": [0.00069, 0.0068, 0.068, 0.63], "900 K": [0.00044, 0.0044, 0.043, 0.42]}, "c": {"300 K": [null, null, null, null], "600 K": [null, null, null, null], "900 K": [null, null, null, null]}}, "fermi_level_below_the_valence_band_top_eV": {"300 K": [-0.18, -0.12, -0.06, 0.01], "600 K": [-0.43, -0.31, -0.19, -0.07], "900 K": [-0.69, -0.52, -0.34, -0.16]}, "conductivity_mass_in_electron_masses": {"300 K": [13, 13, 14, 16], "600 K": [26, 26, 26, 28], "900 K": [35, 35, 35, 36]}, "seebeck_mass_in_electron_masses": {"300 K": [9.8, 9.8, 9.8, 10], "600 K": [10, 10, 10, 10], "900 K": [10, 10, 10, 10]}, "highest_power_factor_over_relaxation_time_1e10_W_per_m_K2_s": {"300 K": 7.7, "600 K": 8.5, "900 K": 9.2}, "doping_at_that_power_factor_per_cm3": {"300 K": 1e+21, "600 K": 1e+21, "900 K": 1e+21}, "seebeck_coefficient_at_that_power_factor_microvolt_per_K": {"300 K": 207, "600 K": 290, "900 K": 344}, "gap_of_these_bands_eV": 6.09}, "structure": {"cell": {"a": 5.262, "c": 9.673}, "sites": [["K", "2b", 0, 0, 0.25], ["Nb", "2c", 0.5, 0.5, 0], ["F", "4i", 0.2429, 0.2429, 0], ["F", "8o", 0.3181, 0.3181, 0.362]], "relaxed_in": "r²SCAN", "starting_structure": "a calculated one from the Materials Project"}, "ground_state": {"method": "r²SCAN", "program": "dft", "energy_above_hull_meV_per_atom": 0, "magnetic_order": "none"}, "notes_on_the_results": {"notes": ["The holes are so heavy that they may hop rather than move in bands, which the calculation assumes.", "The bands have a gap of 6.09 eV, against a gap of 6.12 eV without spin–orbit coupling.", "Within 0.3 eV of their top, the valence bands have maxima at Γ (one valley), at X (2 valleys, 0.04 eV lower), at Z (one valley, 0.06 eV lower), at a point near k = (0.31, 0.03, 0) (one valley, 0.07 eV lower) and further off at other points. Here k is in the reciprocal axes of the conventional cell. Valleys with a barrier of under 15 meV between them count as one. Where two bands cross, the interpolation can make the crossing look like a valley.", "The sums count the calculated bands' states within 1.2 eV of the band edges, with BoltzTraP2's limit on the Fermi function's argument (fd._FD_XMAX) set to 60. For the second set, our script finds the mean squared velocity at each energy in bins of 0.005 meV, on up to eight randomly shifted k-meshes.", "BoltzTraP2 interpolated the bands from 84 k-points that symmetry leaves distinct, and misses further points near the edges by about 1 meV. The crystal's lattice planes lie up to 9.7 Å apart, so each k-point near a band edge was put on a line of 12 across the zone, at right angles to those planes. As a check, the sums were repeated with lines of half as many, and with a Fourier series that is smoother from one line to the next, each time with other random shifts. That changes the given tables of Seebeck coefficients and conductivities by 5% or less, with a coefficient's size taken as at least 86 μV/K and at most 500. Any that it changes by over 5%, or doesn't give, is null, as is an axis's coefficient wherever its conductivity is. So is any mass or power factor that rests on one, or itself changes by over 10%, or whose best doping isn't settled.", "The highest power factor is sought among the dopings of 10¹⁷ to 10²¹ per cm³ that give the coefficient the carriers' own sign, and leave the Fermi level within 0.5 eV of the gap. At 300, 600 and 900 K it is still rising at one of those limits.", "The remaining notes are on the crystal's structure and ground state.", "The crystal's relaxation began in space group P-4c2 with 16 atoms in the primitive cell, and ended within 0.03 Å of the higher symmetry of space group P4_2/mcm."]}, "run_times": {"this_property": ["r²SCAN+SOC single point with band energies, 2 runs (16 atoms, 36 k-points): 14 s (bands at 24 k-points) and 17 s (bands at 40 k-points) on 16 vCPUs (AMD EPYC).", "r²SCAN+SOC single point with band energies (16 atoms, 36 k-points, bands at 66 k-points): 3.3 min on 4 vCPUs (Intel Xeon).", "BoltzTraP2, band interpolation and Boltzmann transport, 3 runs (16 atoms, 28 bands): from 34 s (48 irreducible k-points) to 40 s (84 irreducible k-points) on 4 vCPUs (AMD EPYC), summing to 1.9 min.", "BoltzTraP2, band interpolation and search for valleys (16 atoms, 28 bands, 24 irreducible k-points): 4 s on 4 vCPUs (Intel Xeon).", "Together these used 29 vCPU-minutes."]}}